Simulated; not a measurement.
{"formula": "Ce3Al", "space_group": "P6_3/mmc", "property": "relaxed structure and ground state", "method": {"name": "BEEF-vdW", "program": "VASP 6.6.1", "in_general": "The crystal is relaxed with density functional theory in VASP, a plane-wave PAW code, using BEEF-vdW, a nonlocal van der Waals functional that was trained on molecules, solids and surfaces, with spin. DFT starts from a learned potential's guess (PET-MAD or PET-OMat) where that lies near the starting structure, and from the starting structure too where the guess goes far. A few collinear magnetic orders are tried wherever a moment survives, and the relaxation keeps the starting symmetry unless such an order lowers it. All this is at 0 K, for perfectly ordered crystals, without zero-point energy, spin–orbit coupling or a Hubbard U. VASP gives the energies, forces and stresses, and our own optimiser moves the atoms and the cell, with the stress corrected for the finite cutoff."}, "notes": ["Ce's 4f electrons are in the valence. Functionals often place such levels poorly, and we haven't tested BEEF-vdW on them."], "structure": {"cell": {"a": 6.828, "c": 5.398}, "sites": [["Ce", "6h", 0.8211, 0.6422, 0.25], ["Al", "2c", "1/3", "2/3", 0.25]], "relaxed_in": "BEEF-vdW", "starting_structure": "a measured one from the Crystallography Open Database", "before_relaxation": {"space_group": "P6_3/mmc", "cell": {"a": 7.043, "c": 5.451}, "sites": [["Ce", "6h", 0.8238, 0.6476, 0.25], ["Al", "2c", "1/3", "2/3", 0.25]]}}, "values": {"volume_Å3_per_atom": 27.24, "density_g_per_cm3": 6.82, "formation_energy_eV_per_atom": -0.2, "band_gap_eV": 0.0, "magnetic_order": "ferromagnetic", "net_spin_moment_μB_per_formula_unit": 3.49, "largest_atomic_spin_moment_μB": 0.98}, "measured": ["Measured at an unlisted temperature: a = 7.043 Å and c = 5.451 Å (Havinga, Journal of the Less-Common Metals 41, 241, 1975; COD 1540060). The relaxed volume is 6.9% smaller. In the measured cell, the relaxed fractional coordinates put every atom within 0.04 Å of its measured place."], "notes_on_the_results": {"notes": ["Relaxed Ce₃Al: space group P6_3/mmc, 8 atoms in the primitive cell, 27.24 Å³ per atom, 6.82 g/cm³", "Neighbours: Ce has 8 Ce (2 at 3.16, 4 at 3.43 and 2 at 3.66 Å) and 4 Al (2 at 3.26 and 2 at 3.42 Å) [anticuboctahedron]. Al has 12 Ce (6 at 3.26 and 6 at 3.42 Å) [anticuboctahedron].", "Formation energy: −0.200 eV per atom, from fcc Ce (space group Fm-3m) and fcc Al (space group Fm-3m).", "Magnetism: ferromagnetic, with a net moment of 3.49 μB per formula unit (μ₀M = 0.373 T). The moments within atomic spheres, whose radii are about 0.4 of each atom's shortest bond and so grow with it, are Ce 0.98, Al −0.03 μB.", "This is the lowest state found from ten collinear starts. On the structure relaxed from parallel spins, rougher runs with fewer k-points give the states these energies in meV per Ce, by the share of Ce–Ce pairs that are opposed: parallel, 0; none at 3.16 Å and half at 3.43 Å, +11.1; 2/3 at 3.16 Å and none at 3.43 Å, +14.2; none at 3.16 Å and 1/3 at 3.43 Å, +16.8. With each relaxed and with the full k-points, the best other state lies 7.9 meV per Ce higher. The list leaves out further states, from +23 up.", "Band gap (BEEF-vdW): none, so it is a metal. The density of states at the Fermi level, averaged over about 0.1 eV, is 3.20 per eV per atom. Its spin polarisation is 62%, in favour of the majority spin."]}, "run_times": {"this_calculation": ["VASP, BEEF-vdW single point, 8 runs (8 atoms): from 47 s (150 k-points, light settings) to 17 min (150 k-points, spin-polarised, light settings) on 16 vCPUs, summing to 32 min.", "VASP, BEEF-vdW single point, 6 runs (16 atoms, spin-polarised): from 2.0 min (75 k-points, light settings) to 24 min (144 k-points) on 32 vCPUs, summing to 53 min.", "The learned potential PET-OMat, finite-difference Hessian to precondition DFT's relaxation, 2 runs: 9 s (8 atoms) and 11 s (16 atoms) on 4 vCPUs (AMD EPYC).", "VASP, BEEF-vdW relaxation (8 atoms, 150 k-points, spin-polarised, 5 steps): 16 min on 16 vCPUs (AMD EPYC).", "VASP, BEEF-vdW relaxation (16 atoms, 75 k-points, spin-polarised, 4 steps): 56 min on 32 vCPUs (AMD EPYC).", "VASP, BEEF-vdW single point with band energies (8 atoms, 288 k-points, bands at 68 k-points, spin-polarised): 4.6 min on 16 vCPUs (AMD EPYC).", "Together these used 72 vCPU-hours."]}}